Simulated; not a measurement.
{"formula": "Ho2Fe2O7", "space_group": "Fd-3m", "property": "electric field gradients and quadrupole couplings", "method": {"name": "r²SCAN+U (U = 2.5 eV on Fe)", "program": "our DFT code", "known_error": "In our tests on 74 crystals, none a known magnet or with a U, 83 quadrupole couplings lay typically 10% from the measured ones, but small ones can be far off, and in four salts with nearly degenerate d orbitals Fe's Mössbauer splittings were mostly 1.6 to 3 times too large."}, "notes": ["The gradients are for atoms at rest. Vzz is the tensor's principal value of largest size. A coupling is the size of eQVzz/h, for the isotope's tabulated quadrupole moment Q (Stone, IAEA, INDC(NDS)-0833, 2021). A site's number counts its element's sites in the structure's order.", "The gradients are those of the magnetic state, whose order, uneven filling of the orbitals or slight distortion can give a site a gradient or an asymmetry that the structure's symmetry forbids. Where it makes a site's atoms differ, the largest is given. An NQR line leaves out the hyperfine field of that order, which would split it.", "In our tests on five metals of lanthanides with 4f in the core, each relaxed in both codes, our DFT code's and VASP's gradients at atoms other than the lanthanide and Pt differed by up to a quarter, and small ones and their asymmetries by more.", "Any hyperfine field from the 4f moments of Ho is left out.", "The remaining notes are on the crystal's structure and ground state.", "Ho is calculated as trivalent, with its 4f electrons held in the core, so their moment and levels are left out. Its PAW file is pslibrary's, regenerated with an added f projector that was set by agreement with VASP.", "r²SCAN+U can choose the wrong magnetic order, or give one to a crystal that really has none."], "caution": "Some of these results are doubtful; see the notes after them.", "values": {"sites": {"Ho": {"Vzz_1e21_V_per_m2": null}, "Fe": {"Vzz_1e21_V_per_m2": 2.8, "asymmetry": 0.0}, "O1": {"Vzz_1e21_V_per_m2": 0.0}, "O2": {"Vzz_1e21_V_per_m2": 9.79, "asymmetry": 0.37, "Vzz_axis": "along ⟨110⟩", "isotope": "17O", "quadrupole_coupling_size_MHz": 6.06, "highest_NQR_line_MHz": 1.77}}}, "structure": {"origin_choice": 2, "cell": {"a": 9.979}, "sites": [["Ho", "16c", 0, 0, 0], ["Fe", "16d", 0.5, 0.5, 0.5], ["O", "8a", 0.125, 0.125, 0.125], ["O", "48f", 0.418, 0.125, 0.125]], "relaxed_in": "r²SCAN+U (U = 2.5 eV on Fe)", "starting_structure": "a guess, made by putting other elements into another crystal's structure, and relaxing or resizing it with learned potentials"}, "ground_state": {"method": "r²SCAN+U", "program": "our DFT code", "energy_above_hull_meV_per_atom": 36, "magnetic_order_without_4f_moments": "ferromagnetic"}, "notes_on_the_results": {"notes": ["In 10²¹ V/m², Vzz comes out as −27.8 (asymmetry 0.00) at Ho. That isn't given as a value, since the 4f electrons are frozen as a round shell, which leaves out their own gradient.", "By Löwdin's projections, O2's p orbital along the axis of Vzz holds 1.51 electrons, and the two across it 1.75 each on average. These counts move charge from anions to cations, so they compare only between sites with like neighbours, and to about 0.03 electron. In our tests such counts followed large changes of a gradient, but not always those of about 10%.", "At Fe, a coarser mesh of k-points may change the gradient by up to a quarter, or by 0.04 × 10²¹ V/m² where it is small.", "The remaining notes are on the crystal's structure and ground state.", "The Fe ions lie on a symmetry axis and, by a rough count from the net moment, may have their d level partly filled, and no run started from a Jahn–Teller distortion that alternates from ion to ion. So r²SCAN+U could have missed a gap that needs such a distortion, or an order of the orbitals or charges.", "The electrons with a U may settle in several states, and this is the lowest that a search found in this cell.", "The crystal comes out as a metal with its U, which suits insulators: a U favours moments, and an order of charges or orbitals that would open a gap can be missed."]}, "run_times": {"this_property": ["Our DFT code, r²SCAN+U single point with electric field gradients, 2 runs (22 atoms, spin-polarised): 19 s (7×7×7 k-mesh) and 39 s (9×9×9 k-mesh) on 16 vCPUs (Intel Xeon).", "Our DFT code, r²SCAN+U single point (22 atoms, 8×8×8 k-mesh, spin-polarised): 28 s on 16 vCPUs (Intel Xeon).", "Together these used 23 vCPU-minutes."]}}